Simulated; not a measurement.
{"step": "Mo(C2H4)Cl4* → MoCl4* + C2H4*", "face": "Mo(110)", "about": "Part of a network of reactions for the thermal atomic layer deposition of Mo on itself. The slab was cut from the crystal at rev-vdW-DF2's lattice (a = 3.149 Å), and is 6.7 Å thick, with its lowest 50% of atoms held. In rev-vdW-DF2's tests of this slab with Cl, CO and an adatom, a finer k-mesh than the energies' moved an energy of adsorption by up to 0.03 eV (1.5%), a wider cell (where the site was the same) by 0.02 eV (0.8%), and more held layers by 0.02 eV (0.9%), where the percentages are of those energies' mean size. ", "method": "Plane-wave PAW DFT in our DFT code. rev-vdW-DF2 made the structures and vibrations, from starts that learned potentials proposed, and r²SCAN+rVV10, optB88-vdW and RPBE are single points on those structures. optB88-vdW is close kin to rev-vdW-DF2, so their agreement shows little, and RPBE has no dispersion, so it binds large fragments too weakly. A star marks what is adsorbed. Each fragment is alone in its cell on a clean face, where a film that grows is crowded and rough. Energies are electronic, with no zero-point energy unless they say so. The slab is Mo64, with its lowest 32 atoms held, in a cell of 1.12 nm² by 27.5 Å, with a dipole correction. Its k-mesh is 2×2 shifted for structures and 3×3 for energies, which are extrapolated from a Gaussian smearing of 0.2 eV. Each energy had a search for lower electronic states. rev-vdW-DF2's also tested for a magnet, and the other methods have spin only where it found one. Wavenumbers are with the slab held still, so by the reduced mass the stretch of a bond to one of its atoms is too low, by up to about half where that atom is much the lighter. Reactants and products are each at their lowest found, and apart, from runs that aren't among those timed here. For a metal complex that any cycle doses, a whole silane, H2, O2, O3 and N2O, that is only among the forms in which it lands from the gas. Atoms count as bonded within 1.22 times the sum of their covalent radii plus 0.1 Å, and hollows of different stacking aren't told apart.", "search": "The learned potential PET-MAD began 64 scans, and refined the lowest, which it also tried at 24 other places. Another learned potential climbed from 32 copies of the lowest tops. DFT tried 2 of the lowest paths, and a lower one may exist. Moves between sites and conformers are taken to be faster than the step. One calculator jumped between all these structures, which is the likely cause of any warning on its trajectory's energy.", "known_errors": ["Against 15 barriers of small molecules on Ru, Rh, Ir and NiAl, derived from measurements (three are those of functionals that match molecular beams, one of them RPBE), the mean absolute error was 0.41 eV (46% of the mean size) in rev-vdW-DF2, 0.50 (55%) in r²SCAN+rVV10, 0.35 (39%) in optB88-vdW and 0.16 (18%) in RPBE. On average rev-vdW-DF2 put the 7 from the gas 0.56 eV (77%) too low, the 5 splittings on the surface 0.29 eV (31%) too low and the 3 recombinations 0.28 eV (22%) too high. In rev-vdW-DF2, 29 differences between them of over 0.2 eV (0.87 on average) were 58% off, and 86% had the right sign. So rev-vdW-DF2 missed our pass mark (0.2 eV and 25%, with differences under 50% off and 85% right in sign). RPBE met it. Trends between faces are barely tested. No measured case had a halogen, a precursor or a large ligand, or was on Mo or a silicide.", "In all 26 whole reactions that were checked against tabulated enthalpies (of metal halides, carbonyls and RuO₄), all four methods put the way from the gaseous precursor to the film too far uphill, by a mean 1.6 to 1.9 eV a molecule (47% to 57% of the mean size). Their spread doesn't show this error, and how it's shared among the steps is unknown.", "A random 162 steps were searched again on PET-MAD alone, about three times as hard and from another seed. In rev-vdW-DF2 its top was over 0.1 eV lower (about 14% of a typical barrier) in 24, and that much higher in 11. Only 10 of the lower ones were converged saddles that lead to the products, and those were at most 0.5 eV lower.", "As a test of the program alone, VASP made r²SCAN+rVV10 single points on the same structures for 1099 steps of smaller fragments without spin. Its barriers differed from our DFT code's by a mean 0.004 eV (0.6% of their mean size), and by at most 0.03."], "outcome": "In DFT a rough band between a minimum of the reactants and one of the products showed no saddle above both, so the top is the highest minimum on it.", "top_above_the_reactants_eV": {"rev-vdW-DF2": 0.72, "r²SCAN+rVV10": 0.86, "optB88-vdW": 0.69, "RPBE": 0.04, "range": "0.82 eV, 142% of their mean size (0.17 eV without RPBE)"}, "reaction_energy_eV": {"rev-vdW-DF2": -1.06, "r²SCAN+rVV10": -1.15, "optB88-vdW": -0.95, "RPBE": -0.9, "range": "0.25 eV, 25% of their mean size (0.20 eV without RPBE)", "signs": "agree"}, "rates": {"about": "By transition-state theory, at kT/h over the highest in free energy of the top and the two sides, with no tunnelling, diffusion or count of equivalent paths. Where two fragments meet, a constant is per site, and is to be multiplied by both coverages. The adsorbate's atoms vibrate harmonically on a rigid slab, with imaginary modes and those under 50 cm⁻¹ raised to that, which understates the entropy of what is loosely bound.", "°C": [200, 300, 400], "forward": {"rev-vdW-DF2_zero_point_change_to_the_top_eV": -0.04, "rev-vdW-DF2_prefactor_over_the_top_at_300_°C_per_s": "1.4e+16", "log10_rate_constant_per_s": {"rev-vdW-DF2": [8.8, 10.2, 11.2], "r²SCAN+rVV10": [7.2, 8.9, 10.1], "optB88-vdW": [9.1, 10.5, 11.4], "RPBE": [13.0, 13.1, 13.1], "range": [5.8, 4.2, 3.0], "range_without_RPBE": [1.9, 1.6, 1.3]}}, "backward": {"rev-vdW-DF2_zero_point_change_to_the_top_eV": 0.05, "rev-vdW-DF2_prefactor_over_the_top_at_300_°C_per_s": "5.5e+16", "log10_rate_constant_per_s": {"rev-vdW-DF2": [-3.0, 0.6, 3.2], "r²SCAN+rVV10": [-5.5, -1.5, 1.4], "optB88-vdW": [-1.5, 1.9, 4.2], "RPBE": [3.0, 4.9, 6.3], "range": [8.5, 6.4, 4.9], "range_without_RPBE": [4.0, 3.4, 2.8]}}}, "in_rev-vdW-DF2": {"apart": {"Mo(C2H4)Cl4*": "Mo to 3 Mo; Cl to 3 Mo (×3); Cl to 1 Mo", "MoCl4*": "Mo to 4 Mo; Cl to 1 Mo (×2); Cl to 3 Mo (×2)", "C2H4*": "C to 2 Mo; H to 1 Mo (×2); C to 3 Mo"}, "along_the_path": {"before": {"eV_against_the_top_on_the_structures_mesh": -0.57, "parting_Mo1–C5_Å": 2.53, "bonded": "Mo to 4 Mo; Cl to 1 Mo (×2); Cl to 3 Mo (×2)"}, "top": {"eV_against_the_top_on_the_structures_mesh": 0.0, "parting_Mo1–C5_Å": 6.7, "bonded": "Mo to 4 Mo; Cl to 1 Mo (×2); Cl to 3 Mo (×2)"}, "after": {"eV_against_the_top_on_the_structures_mesh": 0.0, "parting_Mo1–C5_Å": 6.7, "bonded": "Mo to 4 Mo; Cl to 1 Mo (×2); Cl to 3 Mo (×2)"}}, "at_the_top": {"bonds_to_the_slab_Å": {"Mo1–Mo(s)": [2.47, 2.47, 3.27, 3.27], "Cl8–Mo(s)": [2.5], "Cl9–Mo(s)": [2.52, 2.75, 2.78], "Cl10–Mo(s)": [2.52, 2.75, 2.78], "Cl11–Mo(s)": [2.5]}, "own_bonds_Å": {"C2–C5": 1.33, "Mo1–Cl8": 2.43, "Mo1–Cl9": 2.6, "Mo1–Cl10": 2.6, "Mo1–Cl11": 2.43}, "bader_charge_e": -1.56, "bader_charges_e": {"Mo1": 0.8, "C2": -0.04, "C5": -0.04, "Cl8": -0.58, "Cl9": -0.6, "Cl10": -0.6, "Cl11": -0.58}, "work_function_eV": {"clean": 4.84, "with_it": 4.61}, "d_band_centre_of_the_bonded_atoms_when_clean_eV": -0.21, "largest_move_of_a_slab_atom_Å": 0.13, "wavenumbers_cm-1": "18i 14i 39 41 46 60 66 72 73 101 109 128 130 173 185 193 201 235 244 264 299 811 937 941 1036 1207 1341 1430 1640 3043 3060 3116 3143", "structure_Å": "Mo1 0.00 0.00 2.05; C2 0.16 -0.13 8.75; H3 0.97 0.59 8.74; H4 0.45 -1.18 8.84; C5 -1.12 0.23 8.65; H6 -1.93 -0.50 8.66; H7 -1.41 1.28 8.56; Cl8 -0.59 -2.29 2.61; Cl9 2.47 -0.82 2.11; Cl10 -2.47 0.82 2.11; Cl11 0.59 2.29 2.60; Mo(s) 1.37 0.00 0.00; Mo(s) 0.45 2.60 0.13; Mo(s) -1.37 0.00 0.00; Mo(s) -0.46 -2.61 0.13; Mo(s) 2.35 -2.61 0.02; Mo(s) 4.15 -0.04 0.04; Mo(s) -4.15 0.03 0.04; Mo(s) -2.35 2.60 0.02"}}, "run_times": ["a search for a fragment's poses with the learned potential PET-MAD (75 atoms): 638 s on 16 vCPUs (AMD EPYC).", "a search for a step's saddles with the learned potential PET-MAD (75 atoms): 2,532 s on 16 vCPUs (AMD EPYC).", "rev-vdW-DF2 search for a saddle and its ends in our DFT code, with the learned potential PET-MAD choosing the steps, 2 runs (75 atoms): 1,109 to 1,766 s each on 16 vCPUs (Intel Xeon).", "rev-vdW-DF2 relaxation of a slab in our DFT code (64 atoms): 29 s on 16 vCPUs (AMD EPYC).", "rev-vdW-DF2 single point on a slab in our DFT code, with a search for lower electronic states, 3 runs (64 to 75 atoms): 26 to 630 s each on 16 vCPUs (AMD EPYC, Intel Xeon).", "r²SCAN+rVV10 single point on a slab in our DFT code, with a search for lower electronic states, 2 runs (64 to 75 atoms): 130 to 572 s each on 16 vCPUs (AMD EPYC, Intel Xeon).", "optB88-vdW single point on a slab in our DFT code, with a search for lower electronic states, 2 runs (64 to 75 atoms): 62 to 65 s each on 16 vCPUs (AMD EPYC).", "RPBE single point on a slab in our DFT code, with a search for lower electronic states, 2 runs (64 to 75 atoms): 35 to 62 s each on 16 vCPUs (AMD EPYC).", "searches for saddles and their ends with a learned potential, and not DFT (75 atoms): 21 s on one shared H100.", "rev-vdW-DF2 force constants of an adsorbate by finite differences in our DFT code, 2 runs (75 atoms): 571 to 598 s each on 16 vCPUs (AMD EPYC)."]}